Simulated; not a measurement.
{"formula": "CuInGaO4", "space_group": "R3m", "property": "relaxed structure and formation energy", "method": {"name": "r²SCAN", "program": "dft", "known_error": "On oxides and halides in our tests, it missed measured formation enthalpies by 0.07 eV per atom and volumes by 1% on average. Its competing phases and elements may have used any of our builds. Put on one zero, their energies agreed within 0.13 meV per atom in nine of ten, but about one magnetic run in fifty ended in another state."}, "notes": ["A learned potential took the relaxation's first steps, and DFT finished it. No distortion of lower symmetry was looked for, except any that an order of spins or orbitals brings, so the crystal may be unstable against one.", "The hull is built from a list of measured and predicted phases of these elements, in the same method. Most of those were relaxed by a learned potential and then loosely by DFT, which in a few left the potential's cell as it was.", "In our tests the cohesive energies of 22 transition metals missed by 0.4 eV per atom on average, and a compound carries its elements' errors in proportion.", "The states at the Fermi level are averaged over about 0.1 eV.", "A label such as O1 counts that element's sites, in the structure's order.", "The formation energy is relative to fcc Cu, tetragonal In, α-Ga and O₂ molecules.", "Our list of phases has no other structure of this formula, so none was compared.", "The relaxed crystal is itself among the listed phases, one from the Materials Project.", "Without a U, r²SCAN can turn an insulating oxide or halide with moments into a metal.", "r²SCAN can give a metal moments that are too large, or that the real one lacks, and can choose the wrong order."], "caution": "Some of these results are doubtful; see the notes after them.", "values": {"formation_energy_eV_per_atom": -1.549, "energy_above_hull_meV_per_atom": 79, "cohesive_energy_eV_per_atom": 4.48, "band_gap_eV": 0.0, "states_at_fermi_level_per_eV_per_atom": 0.1, "unenhanced_sommerfeld_coefficient_mJ_per_K2_per_mol_of_atoms": 0.24, "density_g_per_cm3": 6.42, "volume_Å3_per_atom": 11.54, "magnetic_order": "ferromagnetic", "kind_of_order_is_decided_in_this_method": false, "net_moment_μB_per_formula_unit": 1.02, "dimensions_of_bonding": 3, "is_polar": true, "nearest_neighbours_Å": {"Ga–O": 1.89, "Cu–O": 1.94, "In–O": 2.18}, "neighbours": {"Cu": "5 O (1 at 1.94, 3 at 1.98 and 1 at 2.10 Å) [CuO₅ trigonal bipyramid]", "In": "6 O (3 at 2.18 and 3 at 2.25 Å) [InO₆ octahedron, angles 80 to 103°]", "Ga": "5 O (1 at 1.89, 1 at 1.92 and 3 at 1.96 Å) [GaO₅ trigonal bipyramid]", "O1": "3 Ga at 1.96 Å and 1 Cu at 2.10 Å", "O2": "1 Ga at 1.92 Å and 3 Cu at 1.98 Å", "O3": "1 Ga at 1.89 Å and 3 In at 2.25 Å", "O4": "1 Cu at 1.94 Å and 3 In at 2.18 Å"}, "shortest_distances_of_other_pairs_Å": {"Cu–Ga": 2.96, "Cu–Cu": 3.4, "In–In": 3.4, "Ga–Ga": 3.4, "Cu–In": 3.49, "In–Ga": 3.58}, "lowest_mixture_of_other_formulas": [{"formula": "InGaO3", "space_group": "P6_3/mmc", "share_of_atoms": 0.714, "formation_energy_eV_per_atom": -1.971, "structure_is_from": "the Materials Project"}, {"formula": "CuO", "space_group": "C2/c", "share_of_atoms": 0.286, "formation_energy_eV_per_atom": -0.771, "structure_is_from": "the Materials Project"}], "energy_above_that_mixture_meV_per_atom": 79}, "structure": {"cell": {"a": 3.395, "c": 24.27}, "sites": [["Cu", "3a", 0, 0, 0], ["In", "3a", 0, 0, 0.2145], ["Ga", "3a", 0, 0, 0.4246], ["O", "3a", 0, 0, 0.0865], ["O", "3a", 0, 0, 0.3456], ["O", "3a", 0, 0, 0.5026], ["O", "3a", 0, 0, 0.9202]], "relaxed_in": "r²SCAN", "before_relaxation": {"source": "a calculated one from the Alexandria database", "space_group": "R3m", "cell": {"a": 3.406, "c": 25.138}, "sites": [["Cu", "3a", 0, 0, 0], ["In", "3a", 0, 0, 0.2143], ["Ga", "3a", 0, 0, 0.4263], ["O", "3a", 0, 0, 0.0884], ["O", "3a", 0, 0, 0.3476], ["O", "3a", 0, 0, 0.503], ["O", "3a", 0, 0, 0.9204]]}}, "notes_on_the_results": {"notes": ["Through its 5 O, Cu shares edges with 3 Ga, and corners with 6 Cu (Cu–O–Cu 118°) and 3 In. Through its 6 O, In shares edges with 6 In, and corners with 3 Cu and 3 Ga. Through its 5 O, Ga shares edges with 3 Cu, and corners with 3 In and 6 Ga (Ga–O–Ga 120°).", "The magnetic order is undecided, since the lowest states are too close to rank with confidence.", "The Cu ions lie on a symmetry axis and, by a rough count from the net moment, may have their d level partly filled, and no run started from a Jahn–Teller distortion that alternates from ion to ion. So r²SCAN could have missed a gap that needs such a distortion, or an order of the orbitals or charges.", "It has no gap, as the valence and conduction bands overlap, by at least 0.56 eV."]}, "run_times": {"relaxation_and_ground_state": ["The learned potential PET-MAD, first guess at the structure, which DFT may not use (7 atoms): 13 s on 4 vCPUs (AMD EPYC).", "r²SCAN single point, 6 runs: from 6 s (7 atoms, 432 k-points, light settings) to 18 s (7 atoms, 1,250 k-points, spin-polarised) on 4 vCPUs, summing to 59 s.", "r²SCAN single point, 6 runs (spin-polarised): from 8 s (14 atoms, 200 k-points, light settings) to 38 s (28 atoms, 400 k-points, light settings) on 16 vCPUs (AMD EPYC), summing to 91 s.", "r²SCAN relaxation (7 atoms, 578 k-points, spin-polarised, 8 steps): 13 s on 16 vCPUs (AMD EPYC).", "r²SCAN single point with band energies, 2 runs (7 atoms, 1,250 k-points, spin-polarised): 15 s (bands at 319 k-points) and 40 s (bands at 1,008 k-points) on 16 vCPUs (AMD EPYC).", "r²SCAN single point with band energies, 2 runs (7 atoms, 1,250 k-points, spin-polarised): 13 s (bands at 7 k-points) and 14 s (bands at 10 k-points) on 4 vCPUs (AMD EPYC).", "Together these used 49 vCPU-minutes."]}}